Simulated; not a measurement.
{"formula": "GaMoO4", "space_group": "I4_1md", "property": "band gap", "method": {"name": "HSE06, without phonons or spin–orbit coupling", "program": "dft", "known_error": "In our one test on a magnet of a 4d or 5d metal HSE06's gap was about 2 eV wider than the measured one, and in 44 magnetic insulators of 3d metals it missed by 0.7 eV on average."}, "notes": ["Those differ slightly, which adds to the error of any difference between the runs, and can by itself fail a check.", "An atomic sphere holds only a third to three quarters of a 4d or 5d ion's spin.", "Coordinates of k are in the reciprocal axes of the conventional cell.", "The remaining notes are on the crystal's structure and ground state.", "The gap in r²SCAN+U may be too narrow, but a U on Mo or W can also open a gap in a crystal that is really a metal.", "r²SCAN+U can choose the wrong magnetic order, or give one to a crystal that really has none.", "A U can give moments to a compound with one d electron that really has none, as it does the metal SrVO₃, and VO₂, whose ions really pair."], "caution": "Some of these results are doubtful; see the notes after them.", "structure": {"cell": {"a": 6.411, "c": 6.196}, "sites": [["Ga", "4a", 0, 0, 0], ["Mo", "4a", 0, 0, 0.4819], ["O", "8b", 0, 0.1938, 0.2479], ["O", "8b", 0, 0.206, 0.7631]], "relaxed_in": "r²SCAN+U (U = 2.7 eV on Mo)", "starting_structure": "a calculated one from the Alexandria database"}, "values": {"band_gap_eV": 2.33, "gap_type": "indirect", "valence_top_at": "zone-boundary point k = (0.5, 0.5, 0.5)", "conduction_bottom_at": "zone-boundary point k = (0.5, 0.5, 0)", "least_direct_gap_eV": 2.46, "least_direct_gap_at": "zone-boundary point k = (0.5, 0, 0.5)", "sizes_of_the_largest_moments_within_atomic_spheres_μB": {"Mo": 0.52}}, "ground_state": {"method": "r²SCAN+U", "program": "dft", "energy_above_hull_meV_per_atom": 20, "band_gap_eV": 2.22, "magnetic_order": "antiferromagnetic"}, "notes_on_the_results": {"notes": ["HSE06 can hold up moments and open a false gap in a compound of a 4d or 5d metal that is really a metal, as many ruthenates and molybdates are."]}, "run_times": {"this_property": ["HSE06 single point with band energies (12 atoms, 4×4×4 k-mesh, bands at 1 k-point, spin-polarised): 36 s on 16 vCPUs (Intel Xeon).", "PBEsol+U single point, 2 runs (12 atoms, 3×3×3 k-mesh, spin-polarised): 5 to 6 s each on 4 vCPUs.", "PBEsol+U search for the lowest filling of the orbitals (12 atoms, 3×3×3 k-mesh, spin-polarised, light settings): 9 s on 4 vCPUs (AMD EPYC 9R45).", "HSE06 single point with band energies (12 atoms, 4×4×4 k-mesh, bands at 2 k-points, spin-polarised): 71 s on 16 vCPUs (Intel Xeon 6975P-C).", "Together these used 30 vCPU-minutes."]}}